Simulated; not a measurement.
{"formula": "K2La2O(BO3)2", "space_group": "P2_1/c", "property": "band gap", "method": {"name": "HSE06, without phonons or spin–orbit coupling, but for the values that name the coupling", "program": "dft", "known_error": "In our tests on crystals other than halides to which it gave 4 to 6 eV, HSE06 missed 14 measured band gaps by 0.4 eV on average, nearly always too narrow, and 28 edges of absorption by as much, either way."}, "notes": ["Coordinates of k are in the reciprocal axes of the conventional cell."], "structure": {"cell": {"a": 11.423, "b": 6.699, "c": 10.832, "beta": 117.26}, "sites": [["K", "4e", 0.0327, 0.0624, 0.2647], ["K", "4e", 0.1173, 0.7445, 0.0549], ["La", "4e", 0.321, 0.0824, 0.9142], ["La", "4e", 0.4802, 0.5463, 0.1795], ["B", "4e", 0.1941, 0.2469, 0.0879], ["B", "4e", 0.3029, 0.6536, 0.8537], ["O", "4e", 0.121, 0.1496, 0.9641], ["O", "4e", 0.1406, 0.1525, 0.6605], ["O", "4e", 0.1988, 0.7455, 0.8585], ["O", "4e", 0.332, 0.2424, 0.1388], ["O", "4e", 0.3495, 0.0327, 0.4118], ["O", "4e", 0.3659, 0.7491, 0.287], ["O", "4e", 0.4731, 0.6193, 0.5978]], "relaxed_in": "r²SCAN", "starting_structure": "a calculated one from the Materials Project"}, "values": {"band_gap_eV": 5.87, "gap_type": "indirect, but nearly direct", "valence_top_at": "zone-boundary point k = (0.5, 0, 0)", "conduction_bottom_at": "Γ", "least_direct_gap_eV": 5.89, "least_direct_gap_at": "Γ", "band_gap_with_spin_orbit_eV": 5.87}, "ground_state": {"method": "r²SCAN", "program": "dft", "energy_above_hull_meV_per_atom": 0, "band_gap_eV": 4.78, "magnetic_order": "none"}, "notes_on_the_results": {"notes": ["Spin–orbit coupling doesn't change the gap in r²SCAN on this structure, and so is taken not to change HSE06's."]}, "run_times": {"this_property": ["HSE06 single point with band energies (52 atoms, 9 k-points, bands at 7 k-points): 2.6 min on 16 vCPUs (Intel Xeon).", "r²SCAN+SOC single point with band energies (52 atoms, 18 k-points, with a search for the band edges over many further k-points): 70 s on 16 vCPUs (AMD EPYC).", "Together these used 60 vCPU-minutes.", "Of these, the runs added for a study of the band edges with spin–orbit coupling (methods run: r²SCAN+SOC) used 19 vCPU-minutes.", "A calculation may also rest on runs that weren't added for it."]}}